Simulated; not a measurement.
{"formula": "Ba5GeBi2", "space_group": "Pnma", "property": "relaxed structure and formation energy", "method": {"name": "r²SCAN+rVV10", "program": "our DFT code"}, "notes": ["A learned potential took the relaxation's first steps, and DFT finished it. No distortion of lower symmetry was looked for, except any that an order of spins or orbitals brings, so the crystal may be unstable against one.", "The values with spin–orbit coupling rest on a further run, with no atom moved. All the others leave it out. In our tests on six compounds, our DFT code and VASP differed by 0.01 eV per atom on average in the coupling's effect on the formation energy.", "The hull is built from a list of measured and predicted phases of these elements, in the same method. Most of those were relaxed by a learned potential and then loosely by DFT, which in a few left the potential's cell as it was.", "Without spin–orbit coupling, which lowers free atoms of Tl, Pb, Bi and Po, the cohesive energy is too high.", "A label such as Ba1 counts that element's sites, in the structure's order.", "The formation energy is relative to bcc Ba, diamond Ge and rhombohedral Bi.", "Our list of phases has no other structure of this formula, so none was compared.", "Without spin–orbit coupling, the gap in r²SCAN+rVV10 of a compound of Pb, Bi or Po can be far wider than the real one, as it is in PbTe and Bi₂Te₃.", "With spin–orbit coupling a gap in r²SCAN+rVV10 is usually too narrow, so it needn't be nearer the real one than the gap without."], "caution": "Some of these results are doubtful; see the notes after them.", "values": {"formation_energy_eV_per_atom": -1.023, "energy_above_hull_meV_per_atom": 0, "cohesive_energy_eV_per_atom": 3.56, "band_gap_eV": 0.7, "gap_is_direct": false, "least_direct_gap_eV": 0.73, "density_g_per_cm3": 5.84, "volume_Å3_per_atom": 41.81, "magnetic_order": "none", "formation_energy_with_spin_orbit_eV_per_atom": -1.012, "band_gap_with_spin_orbit_eV": 0.47, "least_direct_gap_with_spin_orbit_eV": 0.47, "dimensions_of_bonding": 3, "is_polar": false, "nearest_neighbours_Å": {"Ba–Ge": 3.23, "Ba–Bi": 3.6}, "neighbours": {"Ba1": "1 Ge at 3.44 Å, 4 Bi (2 at 3.60 and 2 at 3.67 Å) and 6 Ba at 3.88 to 4.26 Å", "Ba2": "1 Ge at 3.26 Å and 4 Bi (2 at 3.68 and 2 at 3.78 Å)", "Ba3": "1 Ge at 3.36 Å, 4 Bi (2 at 3.67 and 2 at 3.70 Å) and 2 Ba at 3.91 and 4.15 Å", "Ba4": "2 Ge at 3.23 and 3.41 Å, 3 Bi (1 at 3.70, 1 at 3.80 and 1 at 4.14 Å) and 7 Ba at 3.88 to 4.51 Å", "Ge": "7 Ba at 3.23 to 3.44 Å", "Bi": "9 Ba at 3.60 to 4.14 Å"}, "lowest_mixture_of_other_formulas": [{"formula": "Ba5Bi3", "space_group": "P6_3/mcm", "share_of_atoms": 0.5, "formation_energy_eV_per_atom": -1.155, "structure_is_from": "the Materials Project"}, {"formula": "Ba5Ge2Bi", "space_group": "I4/mcm", "share_of_atoms": 0.5, "formation_energy_eV_per_atom": -0.848, "structure_is_from": "Alexandria"}], "energy_above_that_mixture_meV_per_atom": -22}, "structure": {"cell": {"a": 14.163, "b": 10.52, "c": 8.98}, "sites": [["Ba", "4c", -0.0001, 0.25, 0.0587], ["Ba", "4c", 0.2003, 0.25, 0.6474], ["Ba", "4c", 0.2846, 0.25, 0.1697], ["Ba", "8d", 0.0742, 0.5264, 0.319], ["Ge", "4c", 0.0112, 0.25, 0.4408], ["Bi", "8d", 0.1685, 0.006, 0.9368]], "relaxed_in": "r²SCAN+rVV10", "before_relaxation": {"source": "a guess, made by putting other elements into another crystal's structure, and relaxing or resizing it with learned potentials", "space_group": "Pnma", "cell": {"a": 14.31, "b": 10.542, "c": 9.057}, "sites": [["Ba", "4c", 0.0005, 0.25, 0.0575], ["Ba", "4c", 0.1993, 0.25, 0.6432], ["Ba", "4c", 0.2877, 0.25, 0.1649], ["Ba", "8d", 0.0738, 0.5243, 0.3166], ["Ge", "4c", 0.0088, 0.25, 0.4437], ["Bi", "8d", 0.1682, 0.006, 0.9353]]}}, "notes_on_the_results": {"notes": ["With a gap as narrow as this crystal's, r²SCAN+rVV10 can put the wrong valley lowest, as it does in Ge.", "The relaxed crystal is itself among the listed phases, one built by analogy with a form of Ce₅GeBi₂.", "No moments survive from a start with parallel spins.", "The band gap is indirect, from a point near k = (0, 0, 0.2) to Γ. At their nearest, the two edges' k-points lie 0.14 Å⁻¹ apart. The least direct gap lies at a point near k = (0, 0.04, 0). Here k is in the reciprocal axes of the conventional cell.", "Spin–orbit coupling changes the gap by at most a third, and on average narrows the direct gaps by under a third of the least one, so the bands are taken not to be inverted by it. Its band edges weren't searched for again with spin–orbit coupling, so its gap with that may be too wide."], "on_the_method": {"known_error": "On compounds with a large volume per atom in our tests, it missed measured formation enthalpies by 0.06 eV per atom and volumes by 1.7% on average. Its competing phases and elements may have used any of our builds. Put on one zero, their energies agreed within 0.13 meV per atom in nine of ten, but about one magnetic run in fifty ended in another state."}}, "run_times": {"relaxation_and_ground_state": ["The learned potential PET-MAD, first guess at the structure, which DFT may not use (32 atoms): 17 s on 4 vCPUs (AMD EPYC).", "Our DFT code, r²SCAN+rVV10 single point, 2 runs (32 atoms): 9 s (12 k-points) and 19 s (8 k-points, spin-polarised) on 16 vCPUs (AMD EPYC).", "Our DFT code, r²SCAN+rVV10 relaxation, 2 runs (32 atoms): 22 s (36 k-points, 2 steps) and 32 s (18 k-points, 6 steps) on 16 vCPUs (AMD EPYC).", "Our DFT code, r²SCAN+rVV10 single point with band energies, 5 runs (32 atoms, 24 k-points): from 19 s (bands at 5 k-points) to 63 s (bands at 55 k-points) on 16 vCPUs (AMD EPYC), summing to 2.5 min.", "Our DFT code, r²SCAN+rVV10+SOC single point with band energies (32 atoms, 12 k-points, bands at 13 k-points): 79 s on 16 vCPUs (AMD EPYC).", "Together these used 85 vCPU-minutes."]}}